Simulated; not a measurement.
{"formula": "Rb2ZnI4", "space_group": "P2_1/m", "property": "surface energy and band edges", "of": {"face": "(0 0 1)", "termination": "Rb, with I at 0.52 Å beneath it as cut"}, "method": {"name": "r²SCAN+rVV10 on a slab, with HSE06 for the band edges that are marked so", "program": "dft", "known_error": "In our tests on ten faces, ionisation energies were on average 0.4 eV off in HSE06 and 0.8 in r²SCAN, and up to 1.1 and 1.7 too low (MgO), and seven faces' affinities 0.3 and 0.4 eV off on average, and up to 0.9 and 1.2; the surface energy is untested."}, "notes": ["The band edges are the crystal's own, and leave out the face's states in the gap.", "The cut breaks 9.8 Rb–I (3.67 to 3.75 Å) bonds per nm², for the two new faces together.", "The slab is bare and stoichiometric. A learned potential (PET-OMat) chose its cut and starting positions, from which r²SCAN+rVV10 relaxed it, with its middle held. A reconstruction may have been missed.", "The remaining notes are on the crystal's structure and ground state.", "The gap of a halide in r²SCAN+rVV10 is typically 25 to 35% too narrow, by our tests.", "With spin–orbit coupling a gap in r²SCAN+rVV10 is usually too narrow, so it needn't be nearer the real one than the gap without."], "structure": {"cell": {"a": 7.567, "b": 8.058, "c": 10.287, "beta": 109.81}, "sites": [["Rb", "2e", 0.1942, 0.25, 0.0376], ["Rb", "2e", 0.2967, 0.25, 0.5869], ["Zn", "2e", 0.8037, 0.25, 0.2163], ["I", "2e", 0.5798, 0.25, 0.3596], ["I", "2e", 0.6308, 0.25, 0.9472], ["I", "4f", 0.0256, 0.5066, 0.2799]], "relaxed_in": "r²SCAN+rVV10", "starting_structure": "a calculated one from the Materials Project", "slab": {"atoms": 42, "thickness_A": 29.0, "surface_cell": {"a": 7.57, "b": 8.06, "gamma": 90.0}}}, "values": {"surface_energy_J_per_m2": 0.17, "ionisation_energy_eV": 5.38, "electron_affinity_eV": 1.79, "ionisation_energy_hse06_eV": 5.74, "electron_affinity_hse06_eV": 1.58, "gap_at_face_eV": 3.48, "filled_surface_states_above_valence_top_eV": 0.12, "tensile_surface_stress_averaged_over_directions_N_per_m": 0.1, "outer_atoms_move_out_from_slab_middle_A": {"Rb": -0.26}}, "ground_state": {"method": "r²SCAN+rVV10", "program": "dft", "energy_above_hull_meV_per_atom": 0, "magnetic_order": "none"}, "notes_on_the_results": {"notes": ["The values leave out spin–orbit coupling, which takes the crystal's gap from 3.59 to 3.37 eV, and can move both band edges.", "Another cut of this face gives 0.33 J/m²."]}, "run_times": {"this_property": ["The learned potential PET-OMat, first guess at the structure, which DFT may not use (14 atoms): 11 s on 4 vCPUs (Intel Xeon).", "The learned potential PET-OMat, screening and relaxations of candidate slabs, 3 runs (at most 128 atoms): from 76 s (1 face) to 6.8 min (14 faces) on 16 vCPUs, summing to 9.4 min.", "r²SCAN+rVV10 relaxation in a fixed cell, 8 runs (6 k-points, cell with vacuum): from 23 s (42 atoms, 4 steps) to 67 s (42 atoms, 7 steps) on 16 vCPUs (AMD EPYC), summing to 5.1 min.", "r²SCAN+rVV10 single point, 9 runs (cell with vacuum): from 7 s (28 atoms, 4 k-points) to 34 s (42 atoms, 6 k-points) on 16 vCPUs (AMD EPYC), summing to 3.2 min.", "r²SCAN+rVV10 single point, 6 runs: from 12 s (14 atoms, 3×3×3 k-mesh) to 36 s (28 atoms, 4 k-points, cell with vacuum) on 4 vCPUs (AMD EPYC), summing to 2.1 min.", "r²SCAN+rVV10 single point with band energies, 4 runs (42 atoms, cell with vacuum): from 50 s to 84 s (both of those: 6 k-points, bands at 17 k-points) on 16 vCPUs (AMD EPYC), summing to 4.2 min.", "r²SCAN+rVV10 single point with band energies, 2 runs (14 atoms, bands at 1 k-point): 10 s (12 k-points) and 11 s (18 k-points) on 4 vCPUs (AMD EPYC).", "HSE06 single point with band energies (14 atoms, 12 k-points, bands at 2 k-points): 22 s on 16 vCPUs (AMD EPYC).", "HSE06 single point, 4 runs (28 atoms, cell with vacuum): from 28 s to 61 s (both of those: 4 k-points) on 16 vCPUs (AMD EPYC), summing to 3.1 min.", "Together these used 7.0 vCPU-hours.", "These runs were for 4 cuts of its faces together."]}}